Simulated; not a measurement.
{"formula": "GeI2", "space_group": "P-3m1", "property": "large polarons", "method": {"name": "r²SCAN+rVV10, by Fröhlich's model and Feynman's solution of it, from the band masses, the Born charges and the vibrations at Γ, with the response to a field in r²SCAN", "program": "dft", "known_error": "In our tests on six simple semiconductors and halides, the electrons' coupling lay within 20% of the value that follows from measurements in five (listed by Devreese, arXiv:cond-mat/0004497) and was half of it in CuCl (whose measured phonon we took from memory), and holes, edges of d or f bands and compounds of Pb, Bi or Po weren't tested."}, "notes": ["Spin–orbit coupling is left out. Where an edge is made of the levels of I, other than s levels, it can change that carrier's mass severalfold, and the other values change with the mass.", "Masses are in electron masses, at the polar phonons' energy from each band edge, and α is the Fröhlich coupling. The model leaves out short-range forces, which can trap a carrier whatever its α.", "Here k is in the reciprocal vectors of the cell that is given.", "The remaining notes are on the crystal's structure and ground state.", "The gap of a halide in r²SCAN+rVV10 is typically 25 to 35% too narrow, by our tests.", "With spin–orbit coupling a gap in r²SCAN+rVV10 is usually too narrow, so it needn't be nearer the real one than the gap without."], "structure": {"cell": {"a": 4.223, "c": 6.895}, "sites": [["Ge", "1a", 0, 0, 0], ["I", "2d", "1/3", "2/3", 0.2534]], "relaxed_in": "r²SCAN+rVV10", "starting_structure": "a calculated one from the Materials Cloud three-dimensional crystals database, as copied in the data set Massive Atomic Diversity"}, "values": {"electron_frohlich_coupling": 1.75, "electron_polaron_binding_meV": 31, "electron_polaron_mass_m_e": 0.45, "hole_frohlich_coupling": 3.74, "hole_polaron_binding_meV": 69, "hole_polaron_mass_m_e": 3.7, "mean_longitudinal_polar_phonon_meV": 18}, "ground_state": {"method": "r²SCAN+rVV10", "program": "dft", "energy_above_hull_meV_per_atom": 0, "magnetic_order": "none"}, "notes_on_the_results": {"notes": ["ε∞ is 7.36 and ε₀ is 42.5, and 1/ε∞ − 1/ε₀, as a mean over directions, is 0.107. The longitudinal polar modes that screen most lie between 13 and 23 meV.", "Electrons, at A: the conductivity mass is 0.31, and α uses ⟨√m⟩² = 0.34. Summed over the polar modes, α is 1.75, and with a mean phonon of 17 meV the length √(ħ/2mω) is 25.4 Å. The polaron is bound by 30.7 meV, and its mass is 0.45. With the band's anisotropy, the coupling adds to the polaron's mass, to first order, as α = 2.07 would in a round band. By direction and band, the masses run from about 0.22 to 1.3 or more, so one mass stands for them only roughly.", "Holes, at a point near k = (0.1, 0, 0.42): the conductivity mass is 1.1, and α uses ⟨√m⟩² = 1.5. Summed over the polar modes, α is 3.74, and with a mean phonon of 18 meV the length √(ħ/2mω) is 11.9 Å. The polaron is bound by 69.1 meV, and its mass is 3.7. With the band's anisotropy, the coupling adds to the polaron's mass, to first order, as α = 5.29 would in a round band. By direction and band, the masses run from about 0.43 to 6.6 or more, so one mass stands for them only roughly. The band is no ellipsoid, and by a rough estimate its warping could change the polaron's mass by a tenth to a fifth. At A the valence bands are within 0.03 eV of this edge, which a parabola with that conductivity mass wouldn't be, so the holes' values are rough.", "Each band within 0.12 eV of an edge is calculated out to 0.4 Å⁻¹ from it, and interpolated smoothly between the calculated directions. The conductivity mass is from the carriers' mean squared speed in those bands, by Boltzmann's weights. Their kT is set to two fifths of the phonons' energy, so that a parabolic band's current would be carried at that energy.", "For the coupling and the range of masses, a band is taken as a parabola in each direction, which understates α and the polaron's mass where it flattens further out. Where it doesn't reach the phonons' energy, the parabola is fitted where it comes nearest to that, and is rough. In the coupling, a split-off band counts by its Boltzmann factor at 300 K, or is left out if it's over 0.04 eV away and flat in some direction. A polaron's mass is the conductivity mass times the factor that Feynman's whole solution gives for the ellipsoid that best fits its band."]}, "run_times": {"this_property": ["r²SCAN+rVV10 finite-difference Γ-point phonons with their ground state (3 atoms, 196 k-points): 16 s on 16 vCPUs (Intel Xeon).", "r²SCAN DFPT permittivity and Born charges with their ground state (3 atoms, 196 k-points, further k-points of its own for the field's response): 13 s on 4 vCPUs (AMD EPYC).", "r²SCAN+rVV10 single point with band energies, 2 runs (3 atoms, 144 k-points): 7 s (bands at 56 k-points) and 18 s (bands at 393 k-points) on 4 vCPUs (Intel Xeon).", "r²SCAN+rVV10 single point with band energies, 3 runs (3 atoms, 144 k-points): from 3 s (bands at 1 k-point) to 24 s (bands at 393 k-points) on 4 vCPUs, summing to 30 s.", "Together these used 8.8 vCPU-minutes."]}}